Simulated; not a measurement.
{"formula": "Sc4ZrIn2", "space_group": "P-1", "property": "electric field gradients and quadrupole couplings", "method": {"name": "r²SCAN", "program": "dft", "known_error": "In our tests on 74 crystals, none a known magnet or with a U, 83 quadrupole couplings lay typically 10% from the measured ones, but small ones can be far off, and in four salts with nearly degenerate d orbitals Fe's Mössbauer splittings were mostly 1.6 to 3 times too large."}, "notes": ["The gradients are for atoms at rest. Vzz is the tensor's principal value of largest size. A coupling is the size of eQVzz/h, for the isotope's tabulated quadrupole moment Q (Stone, IAEA, INDC(NDS)-0833, 2021). A site's number counts its element's sites in the structure's order.", "Spin–orbit coupling is left out, which can move the gradients at and beside In. In our tests it moved some heavy elements' by next to nothing, and Bi's in Bi₂Se₃ by over half.", "The gradients are those of the magnetic state, whose order, uneven filling of the orbitals or slight distortion can give a site a gradient or an asymmetry that the structure's symmetry forbids. Where it makes a site's atoms differ, the largest is given. An NQR line leaves out the hyperfine field of that order, which would split it."], "caution": "Some of these results are doubtful; see the notes after them.", "values": {"sites": {"Sc1": {"Vzz_1e21_V_per_m2": -2.27, "asymmetry": 0.59, "isotope": "45Sc", "quadrupole_coupling_size_MHz": 12.1, "highest_NQR_line_MHz": 2.49}, "Sc2": {"Vzz_1e21_V_per_m2": 1.67, "asymmetry": 0.87, "isotope": "45Sc", "quadrupole_coupling_size_MHz": 8.89, "highest_NQR_line_MHz": 1.75}, "Sc3": {"Vzz_1e21_V_per_m2": 1.9, "asymmetry": 0.76, "isotope": "45Sc", "quadrupole_coupling_size_MHz": 10.1, "highest_NQR_line_MHz": 2.03}, "Sc4": {"Vzz_1e21_V_per_m2": 1.92, "asymmetry": 0.49, "isotope": "45Sc", "quadrupole_coupling_size_MHz": 10.2, "highest_NQR_line_MHz": 2.13}, "Zr": {"Vzz_1e21_V_per_m2": 4.52, "asymmetry": 0.52, "isotope": "91Zr", "quadrupole_coupling_size_MHz": 19.2, "highest_NQR_line_MHz": 5.51}, "In1": {"Vzz_1e21_V_per_m2": 8.54, "asymmetry": 0.11, "Vzz_axis": "towards a neighbouring Sc", "isotope": "115In", "quadrupole_coupling_size_MHz": 159, "highest_NQR_line_MHz": 26.5}, "In2": {"Vzz_1e21_V_per_m2": -9.54, "asymmetry": 0.91, "Vzz_axis": "at 22° to its shortest bond (to Sc)", "isotope": "115In", "quadrupole_coupling_size_MHz": 178, "highest_NQR_line_MHz": 27.6}}}, "structure": {"cell": {"a": 6.114, "b": 7.853, "c": 7.892, "alpha": 118.36, "beta": 95.38, "gamma": 95.92}, "sites": [["Sc", "2i", 0.0311, 0.2567, 0.4254], ["Sc", "2i", 0.2129, 0.4598, 0.1865], ["Sc", "2i", 0.2982, 0.5831, 0.8603], ["Sc", "2i", 0.428, 0.1381, 0.7158], ["Zr", "2i", 0.2542, 0.0199, 0.0143], ["In", "2i", 0.0465, 0.8166, 0.2266], ["In", "2i", 0.4723, 0.7117, 0.5857]], "relaxed_in": "r²SCAN", "starting_structure": "a calculated one from the Alexandria database"}, "ground_state": {"method": "r²SCAN", "program": "dft", "energy_above_hull_meV_per_atom": 101, "magnetic_order": "antiferromagnetic", "kind_of_order_is_decided_in_this_method": false}, "notes_on_the_results": {"notes": ["By Löwdin's projections, In1's p orbital along the axis of Vzz holds 0.91 electrons, and the two across it 1.01 each on average; In2's p orbital along the axis of Vzz holds 1.01 electrons, and the two across it 0.91 each on average. These counts move charge from anions to cations, so they compare only between sites with like neighbours, and to about 0.03 electron. In our tests an imbalance of under 0.2 electron followed the gradient poorly.", "At Sc1, Sc2, Sc3, Sc4 and Zr, a coarser mesh of k-points may change the gradient by up to a quarter, or by 0.04 × 10²¹ V/m² where it is small.", "Where the asymmetry is near 1, Vzz's sign and axis say little.", "The remaining notes are on the crystal's structure and ground state.", "The crystal's relaxation moved far from the starting structure.", "The magnetic order is undecided, since the lowest states are too close to rank with confidence. DFT often gives a metal weak moments that the real one lacks, so this one's may not be real."]}, "run_times": {"this_property": ["r²SCAN single point with electric field gradients, 2 runs (28 atoms, spin-polarised): 3.0 min (96 k-points) and 4.5 min (168 k-points) on 16 vCPUs (AMD EPYC).", "r²SCAN single point (28 atoms, 144 k-points, spin-polarised): 5.2 min on 16 vCPUs (AMD EPYC).", "Together these used 3.4 vCPU-hours."]}}